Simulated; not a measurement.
{"formula": "As8Te3", "space_group": "R-3m", "property": "optical response and colour of a metal", "method": {"name": "r²SCAN+rVV10", "program": "dft", "known_error": "In our tests on 21 metals, its reflectance near 633 nm missed the measured one by 4 percentage points in the median, but by 19 to 28 in copper, TiN and AuAl₂, and in an earlier test by 38 in VN."}, "notes": ["The spectrum is that of independent particles, without local fields or spin–orbit coupling. The free electrons' damping isn't calculated, but taken as 0.1 eV. The transitions between bands are smeared by 0.1 eV, and their lifetimes, which would smooth peaks and dips, are left out.", "A reflectance is a flat surface's at normal incidence, and the colour is that of its mirror reflection in daylight. They and ε are means over polarisations. The film is free-standing and has that mean ε, and the sunlight is AM1.5G. The sphere is far smaller than the wavelength, and a value for a range is a mean over photon energy.", "Local fields would change ε most for light polarised perpendicular to its layers.", "The lowest plasmon is taken as the first energy at which ε₁ rises through zero with an ε₂ under 2, or under 5 if that zero is sharp. The strongest peak of energy loss can lie far higher. Over 8 eV ε₁ often grazes zero, so the plasmon can be many eV wide, and another zero could have counted. Its energy hasn't been tested against measurement."], "values": {"unscreened_plasma_energy_of_free_electrons_eV": 1.51, "least_unscreened_plasma_energy_over_polarisations_eV": 1.26, "polarisation_of_plasmon_and_onset": "across c", "lowest_plasmon_eV": 18.45, "interband_onset_eV": null, "reflectance_percent": {"450 nm": 73, "550 nm": 66, "633 nm": 65, "650 nm": 65}, "permittivity_at_633_nm": {"ε1": 4.5, "ε2": 44}, "interband_ε2": {"0.5 eV": 36, "0.75 eV": 45, "1 eV": 46, "1.25 eV": 54, "1.5 eV": 46, "2 eV": 44, "3 eV": 19, "5 eV": 5.9}, "colour_CIELAB": {"L*": 85, "a*": 1, "b*": -5, "C*": 5}, "sunlight_absorbed_by_an_opaque_piece_percent": 34, "daylight_through_a_10_nm_film_percent": 9, "width_of_hyperbolic_range_eV": 0.0, "absorption_of_a_small_sphere_in_water_um2_per_um3": {"400 to 700 nm": 6.8, "700 to 1350 nm": 2.2}, "mean_interband_ε2_from_800_to_2500_nm": 46}, "structure": {"cell": {"a": 3.888, "c": 61.646}, "sites": [["As", "6c", 0, 0, 0.1015], ["As", "6c", 0, 0, 0.1766], ["As", "6c", 0, 0, 0.3644], ["As", "6c", 0, 0, 0.455], ["Te", "3a", 0, 0, 0], ["Te", "6c", 0, 0, 0.2756]], "relaxed_in": "r²SCAN+rVV10", "starting_structure": "a calculated one from the Alexandria database"}, "ground_state": {"method": "r²SCAN+rVV10", "program": "dft", "energy_above_hull_meV_per_atom": 46, "magnetic_order": "none"}, "notes_on_the_results": {"notes": ["The DFT code found the electrons' ground state again for the spectrum, with its own PAW datasets, at the structure that an earlier build had relaxed. The spectrum's ε₁ includes, at each photon energy, the part from the empty bands above those that are summed, and from the atoms' cores where their datasets allow that.", "The free electrons' plasma energy is 1.51 eV (1.6 across c and 1.3 along c). The plasmon is given for light polarised across c, where the crystal conducts best. With the transitions between bands, the lowest plasmon lies at 18.45 eV, where that polarisation's ε₁ rises through zero and ε₂, with the free electrons' part, is 0.21.", "Up to 8 eV, the mean ε₂ of the transitions between bands has a local peak of 54 at 1.2 eV. For light polarised across c, the ε₂ of the transitions between bands is already over 1 at 0.3 eV, the lowest energy that is looked at, so no onset is given. A clear window, in which it stays under 1 just above the plasmon, is looked for only where the plasmon lies under 5 eV.", "At 633 nm, by axis, ε is −5.5 + 43i across c and 25 + 44i along c. Depending on the polarisation, it reflects 67% across c and 62% along c, a contrast of 6 points by the unrounded values.", "The absorption of a small sphere of it in water has no strong, clear peak between 0.5 and 5 eV, but rises to 86 μm² per μm³ by 5 eV. The sphere's plasmon needs ε₁ near −3.5 and a small ε₂.", "From 1.73 eV to 2.46 eV, ε₁ is negative for one polarisation and positive for another. But to count as hyperbolic it has to be larger in size than ε₂ in both, and no such range is 0.05 eV wide. Within that stretch it comes nearest at 2.24 eV, where ε is −9.9 + 36i across c and 14 + 47i along c."]}, "run_times": {"this_property": ["r²SCAN+rVV10 single point with independent-particle optics (11 atoms, 242 k-points, 76 empty bands, k·p interpolation between 121 of the k-points): 6.3 min on 16 vCPUs (Intel Xeon)."]}}